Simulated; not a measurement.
{"formula": "GdMo5O8", "space_group": "P2_1/c", "property": "Bader charges", "method": {"name": "r²SCAN+U (U = 2.7 eV on Mo), with Bader's analysis of the density", "program": "our DFT code", "known_error": "In our tests on over 100 crystals, our DFT code's and VASP's mean charges of an element differed by 0.01 e in the median, and by about 0.3 e at most, in perchlorates, where our DFT code's match a calculation with all the electrons."}, "notes": ["Sites are numbered by element in the order of the structure's list, and are given only where an element's atoms differ by 0.05 e or more.", "A Bader charge is not an oxidation state: in a salt it's usually smaller, and in an alloy it also counts how the atoms share the space.", "Our own script averages the atoms' charges, and gives any maximum of the density on a bond between two like atoms of a non-metal or metalloid to those atoms.", "The remaining notes are on the crystal's structure and ground state.", "In r²SCAN+U, our DFT code puts Mo₂O₃, of which our lists have no measured sample, 0.2 eV per Mo below a mixture of Mo and MoO₂, with the metal at its fitted energy. VASP, whose U acts on other orbitals, puts it 0.1 eV above. So the energy of a reaction in which trivalent Mo changes its valence is unsure by a few tenths of an eV per Mo, which can bear on the energy above the hull.", "The gap in r²SCAN+U may be too narrow, but a U on Mo or W can also open a gap in a crystal that is really a metal.", "r²SCAN+U can choose the wrong magnetic order, or give one to a crystal that really has none."], "caution": "The crystal's structure or ground state is in some doubt; see the notes after the results.", "values": {"mean_charges_e": {"Gd": 2.22, "Mo": 1.58, "O": -1.26}, "charges_of_unlike_sites_e": {"Mo1": 1.56, "Mo2": 1.62, "Mo3": 1.65, "Mo4": 1.66, "Mo5": 1.4, "O1": -1.29, "O2": -1.28, "O3": -1.28, "O4": -1.28, "O5": -1.26, "O6": -1.27, "O7": -1.21, "O8": -1.25}, "mean_basin_volumes_Å3": {"Gd": 16.3, "Mo": 13.1, "O": 12.0}}, "structure": {"cell": {"a": 8.182, "b": 8.972, "c": 10.298, "beta": 109.91}, "sites": [["Gd", "4e", 0.204, 0.0171, 0.4631], ["Mo", "4e", 0.1175, 0.6386, 0.4842], ["Mo", "4e", 0.1077, 0.1256, 0.8147], ["Mo", "4e", 0.2961, 0.6368, 0.2802], ["Mo", "4e", 0.3014, 0.1199, 0.1252], ["Mo", "4e", 0.5073, 0.6397, 0.5813], ["O", "4e", 0.095, 0.5043, 0.1415], ["O", "4e", 0.1178, 0.7166, 0.8286], ["O", "4e", 0.0978, 0.2545, 0.4863], ["O", "4e", 0.0858, 0.0006, 0.1444], ["O", "4e", 0.3122, 0.7127, 0.0934], ["O", "4e", 0.2934, 0.2116, 0.3114], ["O", "4e", 0.4842, 0.0044, 0.7577], ["O", "4e", 0.5131, 0.741, 0.9067]], "relaxed_in": "r²SCAN+U (U = 2.7 eV on Mo)", "starting_structure": "a calculated one from the Open Quantum Materials Database"}, "ground_state": {"method": "r²SCAN+U", "program": "our DFT code", "energy_above_hull_meV_per_atom": 200, "magnetic_order": "antiferromagnetic"}, "notes_on_the_results": {"notes": ["The remaining notes are on the crystal's structure and ground state.", "The crystal's relaxation moved far from the starting structure.", "The lowest calculated mixture of competing phases rests on the fitted energy of Mo, with which that metal's compounds are usually off by 0.1 eV for each of its atoms, and seldom by over 0.3. Alloys and other metal-rich compounds of Mo are left out in r²SCAN+U, and one of them might lower the mixture.", "A U works against bonds between atoms of Mo or W, and favours moments in their place. In this crystal, atoms of Mo or W have moments, and their polyhedra share edges or faces. Not all such neighbours really bond. But if these do, their moments, their couplings and the gap may be false, and a form with shorter bonds may be more stable. An oxide may also seem much more stable than it is: of 36 with such moments, the U lowered the energy above the hull in 28, and by over 100 meV per atom in 11."]}, "run_times": {"this_property": ["Our DFT code, r²SCAN+U single point with Bader charges (56 atoms, 60 k-points, spin-polarised): 14 min on 16 vCPUs (Intel Xeon)."]}}